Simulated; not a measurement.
{"fragment": "CF2C(O)CC(CF3)O", "formula": "C5O2F5", "face": "η₂-CuAl(001)", "about": "Part of a network of reactions for the thermal atomic layer deposition of CuAl on itself. The slab was cut from the crystal at rev-vdW-DF2's lattice (a = 12.064, b = 4.085, c = 6.914 Å), and is 11.3 Å thick, with its lowest 70% of atoms held and Al and Cu outermost. That cell is monoclinic, with β = 124.9°. In rev-vdW-DF2 it had the lowest surface energy of 43 endings of 6 low-index faces that aren't polar, each in its smallest cell, at chemical potentials midway between those of the film's equilibria with its two neighbouring solids. In rev-vdW-DF2's tests of this slab with Cl, CO and an adatom, a finer k-mesh than the energies' moved an energy of adsorption by up to 0.02 eV (1.6%), a wider cell (where the site was the same) by 0.01 eV (1.1%), and more held layers by 0.05 eV (3.6%), where the percentages are of those energies' mean size. The film is taken to be this form of the crystal, though it may grow in another, or be amorphous.", "method": "Plane-wave PAW DFT. rev-vdW-DF2 made the structures and vibrations, from starts that learned potentials proposed, and r²SCAN+rVV10, optB88-vdW and RPBE are single points on those structures. optB88-vdW is close kin to rev-vdW-DF2, so their agreement shows little, and RPBE has no dispersion, so it binds large fragments too weakly. A star marks what is adsorbed. Each fragment is alone in its cell on a clean face, where a film that grows is crowded and rough. Energies are electronic, with no zero-point energy unless they say so. The slab is Al72Cu66, with its lowest 96 atoms held, in a cell of 1.48 nm² by 30 Å, with a dipole correction. Its k-mesh is 2×2 shifted for structures and 3×3 shifted for energies, which are extrapolated from a Gaussian smearing of 0.2 eV. Each energy had a search for lower electronic states. rev-vdW-DF2's also tested for a magnet, and the other methods have spin only where it found one. Free molecules and solids were relaxed in rev-vdW-DF2 too, in cells and meshes of their own, and each method has one cutoff for them and the slab. Atoms count as bonded within 1.22 times the sum of their covalent radii plus 0.1 Å, and hollows of different stacking aren't told apart. Wavenumbers are with the slab held still, so by the reduced mass the stretch of a bond to one of its atoms is too low, by up to about half where that atom is much the lighter.", "search": "The learned potential PET-MAD relaxed 112 starts, which were made by docking it at random sites. It then tried 96 changes to the lowest. Another learned potential relaxed 144 more starts. DFT relaxed 4 of the proposed structures.", "known_errors": ["Against 9 binding energies of H, O and small molecules on Ru, Rh and Ir, derived from measurements, the mean absolute error was 0.33 eV (29% of the mean size) in rev-vdW-DF2, 0.49 (43%) in r²SCAN+rVV10, 0.33 (29%) in optB88-vdW and 0.29 (25%) in RPBE. In rev-vdW-DF2, all of them were too strong. RPBE's error is mostly that of NH₃ and two alkanes, which it binds too weakly or not at all. In rev-vdW-DF2, 7 differences between them of over 0.2 eV (0.61 on average) were 25% off, and 100% had the right sign. So rev-vdW-DF2 missed our pass mark (0.2 eV and 25%, with differences under 50% off and 85% right in sign). Trends between faces are barely tested. No measured case had a halogen, a precursor or a large ligand, or was on Mo or a compound.", "A random 75 early fragments were searched again, about three times as hard and from another seed. In rev-vdW-DF2 that found a state over 0.1 eV lower (3% of a mean formation energy) in 6 of them, by at most 0.8 eV. The larger ones among them had had about 50 to 65 starts on PET-MAD, where later ones have 112."], "first_starts_that_became_something_else_on_PET-MAD": {"CF3C(O)CC(CF)O* + F*": 10, "CF2C(O)CC(CF2)O* + F*": 7, "CF2C(O)CC(CF)O* + 2 F*": 4, "cyclo[C(C(CF)(O))C(O)CF2]* + 2 F*": 2, "others": 7}, "formation_energy_eV": {"reaction": "2 H2O(g) + 5 CH4(g) + 5 HF(g) → CF2C(O)CC(CF3)O* + 14.5 H2(g)", "rev-vdW-DF2": 7.58, "r²SCAN+rVV10": 8.37, "optB88-vdW": 7.08, "RPBE": 10.32, "range": "3.24 eV, 39% of their mean size (1.29 eV without RPBE)", "signs": "agree"}, "in_rev-vdW-DF2": {"bonded": "O to 1 Al (×2); C to 1 Al and 1 Cu; C to 1 Al", "bonds_to_the_slab_Å": {"O1–Al(s)": [1.84], "C3–Al(s)": [2.1], "C3–Cu(s)": [2.22], "O5–Al(s)": [1.86], "C10–Al(s)": [2.14]}, "own_bonds_Å": {"O1–C2": 1.31, "C2–C3": 1.44, "C3–C4": 1.39, "C4–O5": 1.3, "C4–C6": 1.54, "C6–F7": 1.35, "C6–F8": 1.35, "C6–F9": 1.35, "C2–C10": 1.47, "C10–F11": 1.38, "C10–F12": 1.37}, "bader_charge_e": -2.5, "bader_charges_e": {"O1": -1.34, "C2": 0.74, "C3": -0.62, "C4": 0.74, "O5": -1.3, "C6": 1.77, "F7": -0.62, "F8": -0.62, "F9": -0.63, "C10": 0.65, "F11": -0.64, "F12": -0.64}, "work_function_eV": {"clean": 4.1, "with_it": 4.89}, "d_band_centre_of_the_bonded_atoms_when_clean_eV": -3.42, "largest_move_of_a_slab_atom_Å": 0.47, "poses_and_their_eV_above_it_on_the_structures_mesh": [["O to 1 Al (×2); C to 1 Al and 1 Cu; C to 1 Al", 0.0], ["O to 2 Al; C to 1 Al; O to 1 Al", 0.02], ["O to 1 Al (×2); C to 1 Al; C to 1 Cu; F to 1 Al", 0.06]], "structure_Å": "O1 0.00 0.00 1.68; C2 1.27 0.06 1.99; C3 2.02 1.25 1.65; C4 2.96 1.94 2.42; O5 3.79 2.83 1.96; C6 3.03 1.83 3.95; F7 4.24 1.36 4.33; F8 2.86 3.05 4.51; F9 2.09 1.01 4.45; C10 1.94 -1.24 2.16; F11 3.11 -1.18 2.87; F12 1.15 -2.20 2.73; Al(s) -0.94 -0.55 0.20; Cu(s) 3.17 0.78 -0.19; Al(s) 1.19 2.28 0.03; Al(s) 3.93 3.21 0.14; Al(s) 2.45 -1.65 0.12"}, "run_times": ["a search for a fragment's poses with the learned potential PET-MAD (150 atoms): 1,633 s on 16 vCPUs (AMD EPYC).", "relaxations with a learned potential, and not DFT (150 atoms): 34 s on one shared H100.", "rev-vdW-DF2 relaxation of a slab, 5 runs (138 to 150 atoms): 83 to 1,099 s each on 16 vCPUs (AMD EPYC, Intel Xeon).", "rev-vdW-DF2 single point on a slab, with a search for lower electronic states, 3 runs (138 to 150 atoms): 58 to 1,418 s each on 16 vCPUs (AMD EPYC, Intel Xeon).", "r²SCAN+rVV10 single point on a slab, with a search for lower electronic states, 2 runs (138 to 150 atoms): 311 to 453 s each on 16 vCPUs (AMD EPYC).", "optB88-vdW single point on a slab, with a search for lower electronic states, 2 runs (138 to 150 atoms): 238 to 268 s each on 16 vCPUs (Intel Xeon).", "RPBE single point on a slab, with a search for lower electronic states, 2 runs (138 to 150 atoms): 77 to 166 s each on 16 vCPUs (AMD EPYC, Intel Xeon).", "a run of the DFT code that needed more memory (150 atoms): 952 s on 16 vCPUs (Intel Xeon).", "rev-vdW-DF2 single point on a slab, with a search for lower electronic states (150 atoms): 343 s on 32 vCPUs (AMD EPYC).", "rev-vdW-DF2 force constants of an adsorbate by finite differences in the DFT code, 2 runs (150 atoms): 1,517 to 2,454 s each on 16 vCPUs (AMD EPYC, Intel Xeon)."]}